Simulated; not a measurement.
{"formula": "Cs3VO(CO3)(O2)2", "space_group": "Cm", "property": "Seebeck coefficient against doping and temperature", "of": {"carriers": "holes"}, "method": {"name": "Boltzmann equation at a constant relaxation time, on r²SCAN's bands with spin–orbit coupling", "program": "The DFT code and BoltzTraP2 26.3.1", "known_error": "In our only tests with gaps over 1 eV in r²SCAN, on three oxides and TiCoSb, whose gaps reach 2.2 eV, it fell short of all 14 measured coefficients, typically by a third."}, "notes": ["BoltzTraP2 interpolated the bands from 48 k-points that symmetry leaves distinct, and misses further points near the edges by about 1 meV.", "Each mass is that of one parabolic band with as many holes and the same conductivity or Seebeck coefficient.", "The values without an axis are for grains of all orientations side by side. In so low a symmetry the axes are the conductivity's principal ones, which are found anew at each doping and temperature.", "While one sign of carrier conducts, the coefficient depends on how the relaxation time changes with energy, and not on its length. The second set of values has scattering in proportion to the density of states, which in doped crystals missed measurements by more, nearly always falling short, and sometimes had the wrong sign.", "The highest power factor is sought among the dopings of 10¹⁷ to 10²¹ per cm³ that give the coefficient the carriers' own sign, and leave the Fermi level within 0.5 eV of the gap.", "Doping only moves the Fermi level in the static crystal's bands, which is crude at 10²¹ per cm³. Phonon drag and polarons are left out, and whether the crystal can be so doped or so heated isn't calculated.", "The remaining notes are on the crystal's structure and ground state.", "In a chromate or an alkali metal's vanadate, the gap in r²SCAN can be too wide, as four were by 15 to 23% in our tests."], "caution": "Some of these results are doubtful; see the notes after them.", "values": {"net_doping_per_cm3": [1e+18, 1e+19, 1e+20, 1e+21], "seebeck_coefficient_microvolt_per_K": {"300 K": [780, 581, 382, 177], "600 K": [785, 587, 388, 180], "900 K": [791, 592, 393, 187]}, "seebeck_coefficient_with_scattering_by_density_of_states_microvolt_per_K": {"300 K": [790, 592, 394, 196], "600 K": [804, 606, 407, 202], "900 K": [807, 609, 410, 205]}, "seebeck_coefficient_by_axis_microvolt_per_K": {"best conducting": {"300 K": [770, 572, 373, 167], "600 K": [779, 581, 382, 174], "900 K": [788, 590, 390, 185]}, "second": {"300 K": [794, 595, 396, 191], "600 K": [793, 594, 395, 188], "900 K": [793, 595, 396, 189]}, "third": {"300 K": [792, 594, 395, 188], "600 K": [791, 593, 393, 186], "900 K": [797, 598, 399, 193]}}, "conductivity_over_relaxation_time_1e18_per_ohm_m_s": {"300 K": [0.001, 0.01, 0.1, 0.92], "600 K": [0.00061, 0.0061, 0.061, 0.55], "900 K": [0.00044, 0.0044, 0.043, 0.4]}, "conductivity_over_relaxation_time_by_axis_1e18_per_ohm_m_s": {"best conducting": {"300 K": [0.0018, 0.018, 0.18, 1.6], "600 K": [0.001, 0.01, 0.1, 0.9], "900 K": [0.00071, 0.0071, 0.07, 0.63]}, "second": {"300 K": [0.0009, 0.009, 0.089, 0.84], "600 K": [0.00059, 0.0059, 0.058, 0.54], "900 K": [0.00043, 0.0043, 0.043, 0.39]}, "third": {"300 K": [0.00037, 0.0037, 0.037, 0.35], "600 K": [0.00024, 0.0024, 0.024, 0.22], "900 K": [0.00018, 0.0018, 0.017, 0.16]}}, "fermi_level_below_the_valence_band_top_eV": {"300 K": [-0.2, -0.14, -0.08, -0.01], "600 K": [-0.43, -0.31, -0.19, -0.06], "900 K": [-0.66, -0.48, -0.3, -0.11]}, "conductivity_mass_in_electron_masses": {"300 K": [28, 28, 28, 31], "600 K": [46, 46, 46, 51], "900 K": [64, 64, 65, 71]}, "seebeck_mass_in_electron_masses": {"300 K": [9.2, 9.2, 9.1, 7.8], "600 K": [4.8, 4.8, 4.7, 4.0], "900 K": [3.3, 3.3, 3.3, 2.9]}, "highest_power_factor_over_relaxation_time_1e10_W_per_m_K2_s": {"300 K": 3.0, "600 K": 1.8, "900 K": 1.4}, "doping_at_that_power_factor_per_cm3": {"300 K": 8e+20, "600 K": 8e+20, "900 K": 8e+20}, "seebeck_coefficient_at_that_power_factor_microvolt_per_K": {"300 K": 199, "600 K": 206, "900 K": 205}, "gap_of_these_bands_eV": 2.64}, "structure": {"cell": {"a": 9.45, "b": 10.113, "c": 6.18, "beta": 123.3}, "sites": [["Cs", "2a", 0, 0, 0], ["Cs", "4b", 0.0321, 0.2808, 0.5468], ["V", "2a", 0.4038, 0, 0.9144], ["C", "2a", 0.7264, 0, 0.2418], ["O", "2a", 0.3001, 0, 0.6001], ["O", "2a", 0.634, 0, 0.3353], ["O", "2a", 0.6404, 0, 0.9857], ["O", "2a", 0.8855, 0, 0.3765], ["O", "4b", 0.2978, 0.127, -0.003], ["O", "4b", 0.4258, 0.1896, 0.9728]], "relaxed_in": "r²SCAN", "starting_structure": "a measured one from the Crystallography Open Database"}, "ground_state": {"method": "r²SCAN", "program": "dft", "energy_above_hull_meV_per_atom": 48, "magnetic_order": "none"}, "notes_on_the_results": {"notes": ["The holes are so heavy that they may hop rather than move in bands, which the calculation assumes.", "The bands have a gap of 2.64 eV, against a gap of 2.64 eV without spin–orbit coupling.", "Within 0.3 eV of their top, the valence bands have maxima at the zone-boundary point k = (0, 1, 0) (one valley). Here k is in the reciprocal axes of the conventional cell. Valleys with a barrier of under 15 meV between them count as one."]}, "run_times": {"this_property": ["r²SCAN+SOC single point with band energies, 2 runs (13 atoms, 36 k-points): 21 s (bands at 40 k-points) and 22 s (bands at 48 k-points) on 16 vCPUs (AMD EPYC).", "BoltzTraP2, band interpolation and Boltzmann transport (13 atoms, 10 bands, 48 irreducible k-points): 4 s on 4 vCPUs (Intel Xeon).", "BoltzTraP2, band interpolation and search for valleys (13 atoms, 10 bands, 48 irreducible k-points): 2 s on 4 vCPUs (Intel Xeon).", "Together these used 12 vCPU-minutes."]}}